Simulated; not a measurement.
{"formula": "C18H36F6N4NiO6S4", "space_group": "P-1", "property": "spin–orbit splittings at the band edges", "method": {"name": "r²SCAN with spin–orbit coupling", "program": "dft", "known_error": "In our tests on 11 semiconductors with no atom heavier than tellurium, r²SCAN's split-off energies were typically 5% under the measured ones (in Carrier and Wei, arXiv:cond-mat/0403409), while its gaps are usually too narrow, and its spin splittings have had only one test against measurement (Sakano et al., arXiv:1205.3005)."}, "notes": ["The bands, and so the gap, were made self-consistent with spin–orbit coupling, with no atom moved.", "The crystal has an inversion, which with time reversal keeps every level twofold, so no band's spins are split.", "Coordinates of k are in the reciprocal axes of the conventional cell.", "The remaining notes are on the crystal's structure and ground state.", "In a crystal of molecules, the gap in r²SCAN+rVV10 was typically 35 to 45% narrower than by G₀W₀ in our tests."], "structure": {"cell": {"a": 8.892, "b": 9.138, "c": 9.733, "alpha": 73.21, "beta": 70.3, "gamma": 64.18}, "sites": [["N", "2i", 0.0274, 0.8593, 0.1918], ["N", "2i", 0.2103, 0.8358, 0.9109], ["H", "2i", 0.0108, 0.8482, 0.4154], ["H", "2i", 0.0491, 0.537, 0.3517], ["H", "2i", 0.0528, 0.2897, 0.8737], ["H", "2i", 0.0849, 0.9989, 0.2884], ["H", "2i", 0.118, 0.3173, 0.5387], ["H", "2i", 0.1194, 0.7306, 0.8066], ["H", "2i", 0.201, 0.8791, 0.5536], ["H", "2i", 0.2041, 0.6057, 0.0294], ["H", "2i", 0.2186, 0.1435, 0.7687], ["H", "2i", 0.2348, 0.6459, 0.2603], ["H", "2i", 0.2893, 0.9765, 0.6171], ["H", "2i", 0.2846, 0.8211, 0.1609], ["H", "2i", 0.3023, 0.8869, 0.8788], ["H", "2i", 0.3432, 0.6862, 0.7472], ["H", "2i", 0.4048, 0.6225, 0.9902], ["H", "2i", 0.4494, 0.2083, 0.6626], ["H", "2i", 0.4443, 0.2782, 0.4717], ["H", "2i", 0.4776, 0.6315, 0.4421], ["Ni", "1a", 0, 0, 0], ["C", "2i", 0.0102, 0.0572, 0.6826], ["C", "2i", 0.0799, 0.3673, 0.6398], ["C", "2i", 0.0874, 0.2338, 0.7771], ["C", "2i", 0.1888, 0.926, 0.6498], ["C", "2i", 0.2128, 0.7473, 0.1674], ["C", "2i", 0.217, 0.784, 0.7772], ["C", "2i", 0.2658, 0.6881, 0.0238], ["C", "2i", 0.2785, 0.2418, 0.0584], ["C", "2i", 0.428, 0.3149, 0.5746], ["O", "2i", 0.1923, 0.1701, 0.3439], ["O", "2i", 0.35, 0.3563, 0.2336], ["O", "2i", 0.5014, 0.9369, 0.7831], ["S", "2i", 0.2175, 0.4744, 0.6217], ["S", "2i", 0.3355, 0.204, 0.2341], ["F", "2i", 0.1277, 0.3692, 0.0555], ["F", "2i", 0.2624, 0.1086, 0.0424], ["F", "2i", 0.3983, 0.2761, 0.9419]], "relaxed_in": "r²SCAN+rVV10", "starting_structure": "a measured one from the Crystallography Open Database"}, "values": {"r²SCAN_gap_without_the_coupling_eV": 2.28, "r²SCAN_gap_with_the_coupling_eV": 2.27, "valence_top_at": "zone-boundary point k = (0, 0.5, 0)", "conduction_bottom_at": "zone-boundary point k = (0.5, 0.5, 0.5)", "valence_spin_splitting_meV": 0, "valence_spin_splitting_coefficient_α_eV_Å": 0, "conduction_spin_splitting_meV": 0, "conduction_spin_splitting_coefficient_α_eV_Å": 0}, "ground_state": {"method": "r²SCAN+rVV10", "program": "dft", "energy_above_hull_meV_per_atom": 233, "magnetic_order": "none"}, "notes_on_the_results": {"notes": ["Without the coupling, neither edge is a threefold level that lies clear of the other bands, so no split-off energy is given.", "The remaining notes are on the crystal's structure and ground state.", "Its volume ends 5% smaller than in the measured structure from which it began. The calculation leaves out thermal and zero-point expansion."]}, "run_times": {"this_property": ["r²SCAN single point, 2 runs (75 atoms): 9 s (18 k-points) and 33 s (80 k-points) on 16 vCPUs.", "r²SCAN single point with band energies, 2 runs (75 atoms, 18 k-points): 17 s (bands at 45 k-points) and 40 s (bands at 97 k-points) on 16 vCPUs (AMD EPYC).", "r²SCAN+SOC single point with band energies (75 atoms, 18 k-points, with a search for the band edges over many further k-points): 32 s on 16 vCPUs (AMD EPYC).", "Together these used 35 vCPU-minutes."]}}